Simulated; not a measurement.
{"formula": "Mg12IrIn6", "space_group": "R-3", "property": "electric field gradients and quadrupole couplings", "method": {"name": "r²SCAN", "program": "dft", "known_error": "These runs use's own PAW data, which differ from the ground state's."}, "notes": ["The gradients are for atoms at rest. Vzz is the tensor's principal value of largest size. A coupling is the size of eQVzz/h, for the isotope's tabulated quadrupole moment Q (Stone, IAEA, INDC(NDS)-0833, 2021). A site's number counts its element's sites in the structure's order.", "Spin–orbit coupling is left out, which can move the gradients at and beside Ir and In. In our tests it moved some heavy elements' by next to nothing, and Bi's in Bi₂Se₃ by over half."], "caution": "Some of these results are doubtful; see the notes after them.", "structure": {"cell": {"a": 10.562, "c": 12.866}, "sites": [["Mg", "18f", 0.038, 0.179, 0.8234], ["Mg", "18f", 0.0604, 0.8528, 0.4091], ["Ir", "3a", 0, 0, 0], ["In", "18f", 0.0281, 0.432, 0.7095]], "relaxed_in": "r²SCAN", "starting_structure": "a calculated one from the Alexandria database"}, "values": {"sites": {"Mg1": {"Vzz_1e21_V_per_m2": -1.56, "asymmetry": 0.46, "isotope": "25Mg", "quadrupole_coupling_size_MHz": 7.49, "highest_NQR_line_MHz": 2.16}, "Mg2": {"Vzz_1e21_V_per_m2": 0.64, "asymmetry": 0.59, "isotope": "25Mg", "quadrupole_coupling_size_MHz": 3.09, "highest_NQR_line_MHz": 0.875}, "Ir": {"Vzz_1e21_V_per_m2": -6.8, "asymmetry": 0.0, "Vzz_axis": "along c", "isotope": "191Ir", "quadrupole_coupling_size_MHz": 134, "highest_NQR_line_MHz": 67.0}, "In": {"Vzz_1e21_V_per_m2": 6.09, "asymmetry": 0.56, "isotope": "115In", "quadrupole_coupling_size_MHz": 114, "highest_NQR_line_MHz": 18.5}}}, "ground_state": {"method": "r²SCAN", "program": "dft", "energy_above_hull_meV_per_atom": 71, "magnetic_order": "none"}, "notes_on_the_results": {"notes": ["By Löwdin's projections in the DFT code, Ir's d orbitals hold 8.48 electrons, and dxy + dx²−y² − (dxz + dyz)/2 − dz² is −0.17, with z along the axis of Vzz. These counts move charge from anions to cations, so they compare only between sites with like neighbours, and to about 0.03 electron. A positive imbalance makes Vzz more positive, but uneven p orbitals, which aren't counted, often outweigh it.", "The gradient at Ir is less sure than the known error says.", "At Mg1, Mg2 and In, a coarser mesh of k-points may change the gradient by up to a quarter, or by 0.04 × 10²¹ V/m² where it is small."]}, "run_times": {"this_property": ["r²SCAN single point with electric field gradients (19 atoms, 432 k-points): 2.4 min on 4 vCPUs (Intel Xeon).", "r²SCAN single point with electric field gradients on a coarser k-mesh as a check (19 atoms, 250 k-points): 52 s on 4 vCPUs (Intel Xeon).", "r²SCAN single point (19 atoms, 250 k-points): 20 s on 16 vCPUs (Intel Xeon).", "Together these used 18 vCPU-minutes."]}}